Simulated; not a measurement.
{"formula": "MgV3O8", "space_group": "Cm", "property": "piezoelectric response", "method": {"name": "r²SCAN+U (U = 1 eV on V), from the Berry phases and stresses of strained cells, the Born charges and the vibrations at Γ, at 0 K", "program": "dft", "known_error": "In our tests of r²SCAN on three crystals like wurtzite, d₃₃ was 2 to 20% from the measured one, and a soft crystal's coefficients, or those whose electrons' and atoms' parts largely cancel, can be much further off; none of those tests was on a magnet."}, "notes": ["The remaining notes are on the crystal's structure and ground state.", "r²SCAN+U can choose the wrong magnetic order, or give one to a crystal that really has none.", "A U can give moments to a compound with one d electron that really has none, as it does the metal SrVO₃, and VO₂, whose ions really pair."], "caution": "Some of these results are doubtful; see the notes after them.", "structure": {"cell": {"a": 12.037, "b": 3.695, "c": 6.428, "beta": 106.34}, "sites": [["Mg", "2a", 0, 0, 0], ["V", "2a", 0.106, 0, 0.581], ["V", "2a", 0.304, 0, 0.0301], ["V", "2a", 0.409, 0, 0.6057], ["O", "2a", 0.0718, 0, 0.3203], ["O", "2a", 0.1598, 0, 0.9578], ["O", "2a", 0.2557, 0, 0.6601], ["O", "2a", 0.3478, 0, 0.3221], ["O", "2a", 0.4465, 0, 0.9318], ["O", "2a", 0.573, 0, 0.6205], ["O", "2a", 0.826, 0, 0.0238], ["O", "2a", 0.9505, 0, 0.6477]], "relaxed_in": "r²SCAN+U (U = 1 eV on V)", "starting_structure": "a calculated one from the Alexandria database"}, "values": {"largest_longitudinal_e_C_per_m2": null, "largest_longitudinal_d_pC_per_N": null, "largest_shear_d_pC_per_N": null, "size_of_hydrostatic_d_pC_per_N": null, "largest_longitudinal_g_mV_m_per_N": null, "largest_thickness_coupling_k2_percent": null, "largest_shear_thickness_coupling_k2_percent": null, "largest_clamped_film_e31f_C_per_m2": null, "largest_harvesting_figure_GPa": null, "e_C_per_m2": null, "d_pC_per_N": null}, "ground_state": {"method": "r²SCAN+U", "program": "dft", "energy_above_hull_meV_per_atom": 66, "magnetic_order": "ferromagnetic", "kind_of_order_is_decided_in_this_method": false}, "notes_on_the_results": {"notes": ["No reliable coefficients were found. A vibration at Γ is imaginary, at 343i cm⁻¹, so in r²SCAN+U the crystal would distort, unless zero-point motion or heat holds it. The response to a strain is given only at a minimum. That vibration's kinetic energy is 64% V and 35% O. Moving the atoms along the vibration at 343i cm⁻¹ would lower the space group to P1.", "The remaining notes are on the crystal's structure and ground state.", "Another structure of this formula, one from the Materials Project in space group P2_1/c, lies 63 meV per atom below the crystal.", "The magnetic order is undecided, since the lowest states are too close to rank with confidence."]}, "run_times": {"this_property": ["r²SCAN+U finite-difference Γ-point phonons with their ground state (12 atoms, 160 k-points, spin-polarised): 15 min on 16 vCPUs (Intel Xeon).", "r²SCAN+U single point with Berry-phase polarisation, 49 runs (12 atoms, 600 k-points, spin-polarised): 24 s to 2.8 min each on 16 vCPUs, summing to 48 min.", "HSE06 single point (12 atoms, 72 k-points, spin-polarised): 4.9 min on 16 vCPUs (Intel Xeon).", "HSE06 DFPT permittivity and Born charges with their ground state (12 atoms, 72 k-points, further k-points of its own for the field's response, spin-polarised): 9.7 min on 32 vCPUs (Intel Xeon).", "Together these used 23 vCPU-hours."]}}